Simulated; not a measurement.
{"compound": "Mo(C4H6)3", "formula": "C12H18Mo", "g_per_mol": 258.2, "ligands_with_charges_guessed_from_their_bond_lengths": {"C4H6": "C=CC=C, bound by 4 C"}, "crystal": "The start is a measured structure (at 100 K, Kaupp et al., 2002, doi:10.1021/om020525v; COD 4077065). Some of its sites were disordered, and only one of each was kept. As it's used here, it's in P6_3/m and is made of molecules, with 2 C12H18Mo in a primitive cell.", "method": "Plane-wave PAW DFT in VASP 6.6.1, at 520 eV, without spin–orbit coupling. rev-vdW-DF2 relaxed the crystal, with its cell and in its starting symmetry unless a mode at Γ proved clearly unstable, and the free molecule. r²SCAN-D4, r²SCAN+rVV10 and, in all but the dearest crystals, PBE0-D4 are single points on those structures. The compound is taken to stay this crystal and to evaporate whole: melting, other crystal forms, the loss of a ligand and decomposition weren't calculated, so a value doesn't show that it can be sublimed. Each molecule is in a cube that keeps it over 9 Å from its images, with a dipole correction. The crystal's k-mesh is 2×2×2 for its energies, in a primitive cell of 7.2×7.2×11.4 Å. PBE0's exact exchange is cut off at 7 Å in both phases. No larger or smaller molecule was tried in the vapour. Every method shares rev-vdW-DF2's harmonic vibrations. The crystal has no thermal expansion or disorder, which overstates the entropy of sublimation and the pressure. The gas is ideal, with one conformer and any mirror image. Above its melting point the real pressure is the liquid's, which is lower. The vibrations come from finite differences, of 0.015 Å in the gas and 0.015 Å in the crystal, in a cell of 186 atoms at one k-point, with Phonopy and no dipole–dipole correction. Imaginary modes count as real, and none as under 8 cm⁻¹. By our own approximation, each group that can turn has a weak further spring, so that its entropy tends to a free rotor's and doesn't grow without limit.", "known_errors": ["In a check against measurements, rev-vdW-DF2 met our marks for enthalpies and temperatures, but missed our mark for changes between like compounds. They're mostly halides, carbonyls, cyclopentadienyls and β-diketonates, with no amide or alkoxide. Some vibrations, single points and gases' shapes were redone after its first scores.", "On 69 measured crystals the enthalpy's mean error was 13% in rev-vdW-DF2, 13% in r²SCAN-D4, 19% in r²SCAN+rVV10 and 11% in PBE0-D4, with biases of +8%, +3%, +17% and +3%. Part of that is the measurements', as two of one compound differ by 13% on average, in the 39 that have several. In rev-vdW-DF2 the change between 92 like pairs was off by 14 kJ/mol (81% of its mean size), with the right sign in 40 of the 53 changes of 10 kJ/mol or more.", "On 29, the kelvins at which a measured pressure is reached were off by 8%, 12%, 8% and 12%, in that order of methods, and the pressures by a mean 1.0, 1.6, 1.0 and 1.7 powers of ten. For the 16 metal-organics, hypothetical packings included, log10 of the calculated pressure over the measured one averaged +1.2, +1.9, +0.1 and +2.4, and 9 M(acac)3's entropies of sublimation were 12 to 20% too high, which r²SCAN+rVV10's high enthalpies offset.", "Hypothetical packings were off by 24% in 25 enthalpies and 15% in 6 temperatures, in rev-vdW-DF2. The worst temperature, ZrBr4's, was off by -44%.", "A second DFT program, our DFT code, repeated 44 early crystals' static energies on the same structures. It differed by a mean 1.5% in r²SCAN+rVV10, but was always lower in rev-vdW-DF2: by 4 to 7% for compounds with carbon, and by up to 18% for halides.", "In small crystals, 680 eV (six tested) or finer grids (five) moved the static energies by 0.6% at most. Another 3 Å on the least vacuum and the mesh's least repeat (eleven) moved them by up to 0.3%, or 2% in SbI3. A larger cell for the vibrations moved six crystals' entropies by up to 1.6%, and their lowest optical modes by up to 7%, but in 39 whose first cell had forces of over 0.04 eV/Å it moved the entropy by up to 6%, and in 17 of those a low mode by 10 to 58%. ", "For a random 30 early molecules of over 35 atoms, a longer search of the gas's shapes, from another seed, gained at most 0.6 kJ/mol (0.3% of the static energy). "], "spin": {"net_unpaired_electrons": "0", "about": "No other spin of the crystal's own molecule was calculated."}, "sublimation": [{"change": "Mo(C4H6)3, crystal → Mo(C4H6)3, gas", "static_energy_kJ_per_mol": {"rev-vdW-DF2": 96.0, "r²SCAN-D4": 85.7, "r²SCAN+rVV10": 100.1, "PBE0-D4": 80.9, "range": "19.2 kJ/mol, 21% of their mean size"}, "enthalpy_at_298_K_kJ_per_mol": {"rev-vdW-DF2": 91.2, "r²SCAN-D4": 81.0, "r²SCAN+rVV10": 95.3, "PBE0-D4": 76.1, "range": "19.2 kJ/mol, 22% of their mean size"}, "entropy_at_298_K_and_1_bar_J_per_mol_K": 179, "zero_point_change_kJ_per_mol": -1.9}], "vapour_pressure_over_the_crystal": {"°C": [25, 75, 125, 175], "log10_Pa": {"r²SCAN-D4": [0.2, 2.2, 4.9], "r²SCAN+rVV10": [-2.3, 0.1, 1.8, 3.2], "PBE0-D4": [1.0, 2.9, 4.4, 5.4]}, "K_at_which_it_is_133_Pa_(1_Torr)": {"rev-vdW-DF2": 390, "r²SCAN-D4": 345, "r²SCAN+rVV10": 408, "PBE0-D4": 325, "range": "83 K, 23% of their mean size"}}, "parts_of_the_first_static_energy_kJ_per_mol": {"parting_the_rigid_molecules_in_rev-vdW-DF2": 96.8, "their_relaxing_in_the_gas_in_rev-vdW-DF2": -0.9, "the_D4_term_of_r²SCAN-D4": 57.6, "the_D4_term_of_PBE0-D4": 93.0}, "in_rev-vdW-DF2": {"mean_bonds_Å": {"measured": {"Mo–C": 2.305}, "relaxed_crystal": {"Mo–C": 2.309}, "gas": {"Mo–C": 2.308}}, "crystal": {"density_g_per_cm3": 1.656, "short_contacts_between_molecules_Å": {"C···H": 2.73, "H···H": 2.28, "C···C": 3.64}, "lowest_optical_modes_at_Γ_cm-1": "37 37 38 38 44 52 53 53 65 90 116 139", "space_group": "P6_3/m", "hall_symbol": "-P 6c", "cell_Å_and_degrees": [7.237, 7.237, 11.415, 90.0, 90.0, 120.0], "fractional_sites": "Mo 0.3333 0.6667 0.7500; C 0.1430 0.3839 0.8725; C 0.9897 0.4174 0.8115; H 0.1677 0.2534 0.8434; H 0.1551 0.4073 0.9673; H 0.8899 0.4678 0.8574"}, "gas": {"Mo(C4H6)3": {"search": "The learned potential OrbMol-v2 relaxed 24 shaken starts, with any groups turned, and no other isomer tried. DFT relaxed the shape that it has in the crystal's start, and the potential's lowest. They ended within 0.3 kJ/mol.", "ligand_atoms_at_bonding_distance": "Mo has 12 C", "dipole_D": 0.03, "symmetry_within_0.3_Å": {"symmetry_number": 3}, "lowest_modes_cm-1": "95 137 137 195 219 219 290 290 320 343 343 346", "structure_Å": "Mo 0.000 0.000 0.000; C -2.096 0.887 -0.036; C -0.165 0.956 -2.059; C -0.955 -1.829 0.960; C 0.976 -1.760 -1.063; C 0.154 0.838 2.110; C 2.085 0.908 0.087; C -1.206 2.003 -0.112; C -0.238 2.037 -1.126; C -1.375 -1.850 -0.406; C -0.407 -1.815 -1.420; C 1.129 -0.205 2.040; C 2.097 -0.170 1.026; H -2.578 0.552 -0.960; H -2.735 0.810 0.847; H -1.100 0.606 -2.510; H 0.689 0.933 -2.740; H -0.145 -2.505 1.256; H -1.725 -1.704 1.724; H 1.334 -2.452 -0.293; H 1.698 -1.580 -1.863; H 0.505 1.873 2.028; H -0.675 0.709 2.810; H 1.984 1.926 0.479; H 2.748 0.832 -0.777; H -1.165 2.750 0.683; H 0.532 2.812 -1.095; H -2.427 -1.742 -0.677; H -0.731 -1.681 -2.455; H 1.047 -1.100 2.661; H 2.744 -1.039 0.883"}}}, "run_times": ["r²SCAN single point on a molecule, to choose its spin, in VASP (31 atoms): 56 s on 16 vCPUs (AMD EPYC).", "rev-vdW-DF2 relaxation of a crystal and its cell in VASP (62 atoms): 297 s on 16 vCPUs (Intel Xeon).", "rev-vdW-DF2 force constants of a crystal by finite differences in VASP (186 atoms): 2,249 s on 16 vCPUs (AMD EPYC).", "phonons and free energies from the force constants, in Phonopy (62 atoms): 3 s on 4 vCPUs (AMD EPYC).", "single points on a crystal, up to r²SCAN+rVV10, in VASP (62 atoms): 254 s on 16 vCPUs (Intel Xeon).", "single points on a crystal, up to PBE0, in VASP (62 atoms): 1,473 s on 16 vCPUs (AMD EPYC).", "rev-vdW-DF2 single point on a molecule in its crystal's shape, in VASP (31 atoms): 102 s on 16 vCPUs (AMD EPYC).", "a search of a molecule's shapes, with the learned potential OrbMol-v2 (31 atoms): 104 s on 8 vCPUs (AMD EPYC).", "rev-vdW-DF2 relaxation of a molecule in VASP, 2 runs (31 atoms): 515 to 573 s each on 16 vCPUs (AMD EPYC).", "rev-vdW-DF2 force constants of a molecule by finite differences in VASP (31 atoms): 846 s on 16 vCPUs (AMD EPYC).", "single points on a molecule, up to r²SCAN+rVV10, in VASP (31 atoms): 277 s on 16 vCPUs (AMD EPYC).", "single points on a molecule, up to PBE0, in VASP (31 atoms): 145 s on 16 vCPUs (AMD EPYC)."]}